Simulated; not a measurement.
{"formula": "Sr4IrIn", "space_group": "C2/c", "property": "Bader charges", "method": {"name": "r²SCAN, with Bader's analysis of the density", "program": "our DFT code", "known_error": "In our tests on over 100 crystals, our DFT code's and VASP's mean charges of an element differed by 0.01 e in the median, and by about 0.3 e at most, in perchlorates, where our DFT code's match a calculation with all the electrons."}, "notes": ["Sites are numbered by element in the order of the structure's list, and are given only where an element's atoms differ by 0.05 e or more.", "A Bader charge is not an oxidation state: in a salt it's usually smaller, and in an alloy it also counts how the atoms share the space.", "Our own script averages the atoms' charges, and gives any maximum of the density on a bond between two like atoms of a non-metal or metalloid to those atoms.", "Electrons between the atoms, as in an electride, count as an atom's unless the density has a maximum there.", "The values leave out spin–orbit coupling."], "values": {"mean_charges_e": {"Sr": 1.14, "Ir": -2.05, "In": -2.52}, "charges_of_unlike_sites_e": {"Sr1": 1.11, "Sr2": 1.18}, "mean_basin_volumes_Å3": {"Sr": 25.3, "Ir": 38.1, "In": 71.7}}, "structure": {"cell": {"a": 9.45, "b": 14.4, "c": 6.557, "beta": 108.85}, "sites": [["Sr", "8f", 0.1098, 0.1642, 0.051], ["Sr", "8f", 0.2145, 0.4277, 0.3743], ["Ir", "4e", 0, 0.0009, 0.25], ["In", "4e", 0, 0.6332, 0.25]], "relaxed_in": "r²SCAN", "starting_structure": "a calculated one from the Alexandria database"}, "ground_state": {"method": "r²SCAN", "program": "our DFT code", "energy_above_hull_meV_per_atom": 40, "magnetic_order": "none"}, "run_times": {"this_property": ["Our DFT code, r²SCAN single point with Bader charges (12 atoms, 216 k-points): 21 s on 16 vCPUs (AMD EPYC)."]}}